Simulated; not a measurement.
{"step": "H2* + Cl* → HCl* + H*", "face": "C54-TiSi₂(111)", "about": "Part of a network of reactions for the thermal atomic layer deposition of TiSi2 on itself. The slab was cut from the crystal at rev-vdW-DF2's lattice (a = 4.805, b = 8.267, c = 8.541 Å), and is 6.9 Å thick, with its lowest 42% of atoms held and Si outermost. In rev-vdW-DF2 it had the lowest surface energy of 26 endings of 9 low-index faces that aren't polar, each in its smallest cell, at chemical potentials midway between those of the film's equilibria with its two neighbouring solids. In rev-vdW-DF2's tests of this slab with Cl, CO and an adatom, a finer k-mesh than the energies' moved an energy of adsorption by up to 0.01 eV (1.1%), a wider cell (where the site was the same) by 0.006 eV (0.5%), and more held layers by 0.04 eV (3.5%), where the percentages are of those energies' mean size. The film is taken to be this form of the crystal, though it may grow in another, or be amorphous.", "method": "Plane-wave PAW DFT in our DFT code. rev-vdW-DF2 made the structures and vibrations, from starts that learned potentials proposed, and r²SCAN+rVV10, optB88-vdW and RPBE are single points on those structures. optB88-vdW is close kin to rev-vdW-DF2, so their agreement shows little, and RPBE has no dispersion, so it binds large fragments too weakly. A star marks what is adsorbed. Each fragment is alone in its cell on a clean face, where a film that grows is crowded and rough. Energies are electronic, with no zero-point energy unless they say so. The slab is Ti24Si48, with its lowest 30 atoms held, in a cell of 1.36 nm² by 22.5 Å, with a dipole correction. Its k-mesh is 2×2 shifted for structures and 3×3 for energies, which are extrapolated from a Gaussian smearing of 0.2 eV. Each energy had a search for lower electronic states. rev-vdW-DF2's also tested for a magnet, and the other methods have spin only where it found one. Wavenumbers are with the slab held still, so by the reduced mass the stretch of a bond to one of its atoms is too low, by up to about half where that atom is much the lighter. Reactants and products are each at their lowest found, and apart, from runs that aren't among those timed here. For a metal complex that any cycle doses, a whole silane, H2, O2, O3 and N2O, that is only among the forms in which it lands from the gas. Atoms count as bonded within 1.22 times the sum of their covalent radii plus 0.1 Å, and hollows of different stacking aren't told apart.", "search": "The learned potential PET-MAD began 18 scans and 40 guesses with the bonds half made, and refined the lowest, which it also tried at 24 other places. Another learned potential climbed from 32 copies of the lowest tops. DFT tried 4 of the lowest paths, and a lower one may exist. Moves between sites and conformers are taken to be faster than the step. One calculator jumped between all these structures, which is the likely cause of any warning on its trajectory's energy.", "known_errors": ["Against 15 barriers of small molecules on Ru, Rh, Ir and NiAl, derived from measurements (three are those of functionals that match molecular beams, one of them RPBE), the mean absolute error was 0.41 eV (46% of the mean size) in rev-vdW-DF2, 0.50 (55%) in r²SCAN+rVV10, 0.35 (39%) in optB88-vdW and 0.16 (18%) in RPBE. On average rev-vdW-DF2 put the 7 from the gas 0.56 eV (77%) too low, the 5 splittings on the surface 0.29 eV (31%) too low and the 3 recombinations 0.28 eV (22%) too high. In rev-vdW-DF2, 29 differences between them of over 0.2 eV (0.87 on average) were 58% off, and 86% had the right sign. So rev-vdW-DF2 missed our pass mark (0.2 eV and 25%, with differences under 50% off and 85% right in sign). RPBE met it. Trends between faces are barely tested. No measured case had a halogen, a precursor or a large ligand, or was on Mo or a silicide.", "A random 162 steps were searched again on PET-MAD alone, about three times as hard and from another seed. In rev-vdW-DF2 its top was over 0.1 eV lower (about 14% of a typical barrier) in 24, and that much higher in 11. Only 10 of the lower ones were converged saddles that lead to the products, and those were at most 0.5 eV lower.", "As a test of the program alone, VASP made r²SCAN+rVV10 single points on the same structures for 1099 steps of smaller fragments without spin. Its barriers differed from our DFT code's by a mean 0.004 eV (0.6% of their mean size), and by at most 0.03."], "outcome": "The top is a saddle that was converged on DFT's forces, with a negative curvature along its mode. DFT relaxations from its two sides gave the structures before and after it. Those could stop at 0.05 eV/Å, so either may be a shelf and no true minimum. It's the highest point of a path of several stages, not all of which DFT followed.", "top_above_the_reactants_eV": {"rev-vdW-DF2": 0.92, "r²SCAN+rVV10": 0.96, "optB88-vdW": 0.99, "RPBE": 0.95, "range": "0.07 eV, 7% of their mean size (0.07 eV without RPBE)"}, "reaction_energy_eV": {"rev-vdW-DF2": 0.58, "r²SCAN+rVV10": 0.55, "optB88-vdW": 0.61, "RPBE": 0.56, "range": "0.06 eV, 10% of their mean size (0.06 eV without RPBE)", "signs": "agree"}, "rates": {"about": "By transition-state theory, at kT/h over the highest in free energy of the top and the two sides, with no tunnelling, diffusion or count of equivalent paths. Where two fragments meet, a constant is per site, and is to be multiplied by both coverages. The adsorbate's atoms vibrate harmonically on a rigid slab, with imaginary modes and those under 50 cm⁻¹ raised to that, which understates the entropy of what is loosely bound.", "°C": [200, 300, 400], "forward": {"rev-vdW-DF2_zero_point_change_to_the_top_eV": -0.02, "rev-vdW-DF2_prefactor_over_the_top_at_300_°C_per_s": "1.3e+10", "log10_rate_constant_per_s": {"rev-vdW-DF2": [0.7, 2.2, 3.2], "r²SCAN+rVV10": [0.3, 1.9, 3.0], "optB88-vdW": [0.0, 1.6, 2.8], "RPBE": [0.3, 1.9, 3.0], "range": [0.7, 0.6, 0.4], "range_without_RPBE": [0.7, 0.6, 0.4]}}, "backward": {"rev-vdW-DF2_zero_point_change_to_the_top_eV": -0.08, "rev-vdW-DF2_prefactor_over_the_top_at_300_°C_per_s": "7.0e+11", "log10_rate_constant_per_s": {"rev-vdW-DF2": [9.1, 9.6, 9.9], "r²SCAN+rVV10": [8.4, 9.0, 9.4], "optB88-vdW": [8.7, 9.3, 9.7], "RPBE": [8.5, 9.1, 9.5], "range": [0.7, 0.6, 0.5], "range_without_RPBE": [0.7, 0.6, 0.5]}}}, "in_rev-vdW-DF2": {"apart": {"H2*": "no bond to the slab", "Cl*": "Cl to 1 Si and 1 Ti", "HCl*": "no bond to the slab", "H*": "H to 1 Si and 1 Ti"}, "along_the_path": {"before": {"eV_against_the_top_on_the_structures_mesh": -0.94, "parting_H1–H2_Å": 0.84, "forming_H2–Cl3_Å": 2.89, "bonded": "H to 1 Ti (×2); Cl to 1 Si"}, "top": {"eV_against_the_top_on_the_structures_mesh": 0.0, "parting_H1–H2_Å": 1.08, "forming_H2–Cl3_Å": 1.52, "bonded": "H to 1 Ti; Cl to 1 Si"}, "after": {"eV_against_the_top_on_the_structures_mesh": -0.29, "parting_H1–H2_Å": 1.75, "forming_H2–Cl3_Å": 1.31, "bonded": "H to 1 Si and 1 Ti"}}, "at_the_top": {"bonds_to_the_slab_Å": {"H1–Ti(s)": [1.89], "Cl3–Si(s)": [2.66]}, "own_bonds_Å": {"H2–Cl3": 1.52}, "bader_charge_e": -0.56, "bader_charges_e": {"H1": -0.37, "H2": 0.28, "Cl3": -0.46}, "work_function_eV": {"clean": 4.68, "with_it": 4.96}, "d_band_centre_of_the_bonded_atoms_when_clean_eV": 1.13, "largest_move_of_a_slab_atom_Å": 0.09, "wavenumbers_cm-1": "591i 41 109 160 570 673 822 1015 1423", "structure_Å": "H1 0.00 0.00 0.67; H2 0.14 0.74 1.44; Cl3 0.61 1.75 2.48; Ti(s) -0.73 0.67 -0.94; Si(s) 0.50 2.85 0.06"}}, "run_times": ["a search for a fragment's poses with the learned potential PET-MAD (74 atoms): 124 s on 16 vCPUs (AMD EPYC).", "a search for a step's saddles with the learned potential PET-MAD (75 atoms): 1,642 s on 16 vCPUs (AMD EPYC).", "rev-vdW-DF2 search for a saddle and its ends in our DFT code, with the learned potential PET-MAD choosing the steps, 2 runs (75 atoms): 523 to 546 s each on 16 vCPUs (AMD EPYC).", "rev-vdW-DF2 relaxation of a slab in our DFT code (72 atoms): 25 s on 16 vCPUs (AMD EPYC).", "rev-vdW-DF2 single point on a slab in our DFT code, with a search for lower electronic states, 3 runs (72 to 75 atoms): 15 to 185 s each on 16 vCPUs (AMD EPYC).", "r²SCAN+rVV10 single point on a slab in our DFT code, with a search for lower electronic states, 2 runs (72 to 75 atoms): 68 to 148 s each on 16 vCPUs (AMD EPYC).", "optB88-vdW single point on a slab in our DFT code, with a search for lower electronic states, 2 runs (72 to 75 atoms): 23 to 43 s each on 16 vCPUs (AMD EPYC).", "RPBE single point on a slab in our DFT code, with a search for lower electronic states, 2 runs (72 to 75 atoms): 27 to 31 s each on 16 vCPUs (AMD EPYC).", "searches for saddles and their ends with a learned potential, and not DFT (75 atoms): 5 s on one shared H100.", "rev-vdW-DF2 force constants of an adsorbate by finite differences in our DFT code (75 atoms): 163 s on 16 vCPUs (AMD EPYC)."]}